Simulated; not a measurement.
{"formula": "ScTi2Nb", "space_group": "P4/mmm", "property": "Bader charges", "method": {"name": "r²SCAN, with Bader's analysis of the density", "program": "our DFT code", "known_error": "In our tests on over 100 crystals, our DFT code's and VASP's mean charges of an element differed by 0.01 e in the median, and by about 0.3 e at most, in perchlorates, where our DFT code's match a calculation with all the electrons."}, "notes": ["A Bader charge is not an oxidation state: in a salt it's usually smaller, and in an alloy it also counts how the atoms share the space.", "Our own script averages the atoms' charges, and gives any maximum of the density on a bond between two like atoms of a non-metal or metalloid to those atoms.", "Electrons between the atoms, as in an electride, count as an atom's unless the density has a maximum there.", "The remaining notes are on the crystal's structure and ground state.", "r²SCAN can give a metal moments that are too large, or that the real one lacks, and can choose the wrong order."], "values": {"mean_charges_e": {"Sc": 1.1, "Ti": 0.08, "Nb": -1.26}, "mean_basin_volumes_Å3": {"Sc": 14.7, "Ti": 18.6, "Nb": 25.8}}, "structure": {"cell": {"a": 3.381, "c": 6.79}, "sites": [["Sc", "1a", 0, 0, 0], ["Ti", "2h", 0.5, 0.5, 0.2874], ["Nb", "1b", 0, 0, 0.5]], "relaxed_in": "r²SCAN", "starting_structure": "a calculated one from the Alexandria database"}, "ground_state": {"method": "r²SCAN", "program": "our DFT code", "energy_above_hull_meV_per_atom": 76, "magnetic_order": "antiferromagnetic"}, "run_times": {"this_property": ["Our DFT code, r²SCAN single point with Bader charges (8 atoms, 1,372 k-points, spin-polarised): 28 s on 16 vCPUs (AMD EPYC)."]}}